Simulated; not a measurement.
{"formula": "Sc6As2Te3Se", "space_group": "C2/m", "property": "electric field gradients and quadrupole couplings", "method": {"name": "r²SCAN", "program": "dft", "known_error": "In our tests on 74 crystals, 83 quadrupole couplings of various elements lay typically 10% from the measured ones, and within 25% four times in five, though small ones can be far off."}, "notes": ["The gradients are for atoms at rest. Vzz is the tensor's principal value of largest size. A coupling is the size of eQVzz/h, for the isotope's tabulated quadrupole moment Q (Stone, IAEA, INDC(NDS)-0833, 2021). A site's number counts its element's sites in the structure's order.", "Spin–orbit coupling is left out, which can move the gradients at and beside Te. In our tests it moved some heavy elements' by next to nothing, and Bi's in Bi₂Se₃ by over half."], "caution": "Some of these results are doubtful; see the notes after them.", "structure": {"cell": {"a": 17.61, "b": 3.985, "c": 8.103, "beta": 104.63}, "sites": [["Sc", "4i", 0.1622, 0, 0.6098], ["Sc", "4i", 0.1756, 0, 0.0629], ["Sc", "4i", 0.4893, 0, 0.265], ["As", "4i", 0.3331, 0, 0.1661], ["Te", "2a", 0, 0, 0], ["Te", "4i", 0.3352, 0, 0.6656], ["Se", "2c", 0, 0, 0.5]], "relaxed_in": "r²SCAN", "starting_structure": "a calculated one from the Alexandria database"}, "values": {"sites": {"Sc1": {"Vzz_1e21_V_per_m2": 1.43, "asymmetry": 0.12, "isotope": "45Sc", "quadrupole_coupling_size_MHz": 7.59, "highest_NQR_line_MHz": 1.62}, "Sc2": {"Vzz_1e21_V_per_m2": 0.3, "asymmetry": 0.5, "isotope": "45Sc", "quadrupole_coupling_size_MHz": 1.59, "highest_NQR_line_MHz": 0.332}, "Sc3": {"Vzz_1e21_V_per_m2": -1.24, "asymmetry": 0.06, "isotope": "45Sc", "quadrupole_coupling_size_MHz": 6.61, "highest_NQR_line_MHz": 1.42}, "As": {"Vzz_1e21_V_per_m2": -0.29, "asymmetry": 0.94, "Vzz_axis": "towards a neighbouring Sc", "isotope": "75As", "quadrupole_coupling_size_MHz": 2.17, "highest_NQR_line_MHz": 1.24}, "Te1": {"Vzz_1e21_V_per_m2": 4.74, "asymmetry": 0.02}, "Te2": {"Vzz_1e21_V_per_m2": 4.61, "asymmetry": 0.03}, "Se": {"Vzz_1e21_V_per_m2": -1.71, "asymmetry": 0.11}}}, "ground_state": {"method": "r²SCAN", "program": "dft", "energy_above_hull_meV_per_atom": 39, "magnetic_order": "none"}, "notes_on_the_results": {"notes": ["At As, a coarser mesh of k-points changes the gradient by 6%.", "By Löwdin's projections, As's p orbital along the axis of Vzz holds 1.40 electrons, and the two across it 1.40 each on average. These counts move charge from anions to cations, so they compare only between sites with like neighbours, and to about 0.03 electron. In our tests an imbalance of under 0.2 electron followed the gradient poorly.", "At Sc1, Sc2, Sc3, Te1, Te2 and Se, a coarser mesh of k-points may change the gradient by up to a quarter, or by 0.04 × 10²¹ V/m² where it is small.", "Where the asymmetry is near 1, Vzz's sign and axis say little."]}, "run_times": {"this_property": ["r²SCAN single point with electric field gradients, 2 runs (12 atoms): 17 s (405 k-points) and 27 s (756 k-points) on 16 vCPUs (AMD EPYC).", "r²SCAN single point (12 atoms, 405 k-points): 27 s on 16 vCPUs (AMD EPYC).", "Together these used 19 vCPU-minutes."]}}